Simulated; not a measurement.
{"formula": "Cd2SnSiP4", "space_group": "I-4", "property": "point defect", "of": {"defect": "C on P's site"}, "method": {"name": "r²SCAN supercell at one k-point, searched from several starting structures in PBEsol, corrected for its size, and set against HSE06's band edges", "program": "VASP 6.6.1, with our DFT code for the band edges and the permittivity, and pydefect 0.10.1 for the correction", "known_error": "Twenty-four acceptors' levels were 0.26 eV from measured ones on average, and mostly too deep, and localised holes were up to 0.8 eV too deep; formation energies were 0.5 eV off for Schottky and Frenkel pairs, nearly all in halides, and a like calculation of neutral oxygen vacancies was 0.8 eV off."}, "notes": ["Charges from +3 to −1 were calculated, in a supercell of 48 atoms whose images lie 10.7 Å apart. There, at one mean-value k-point, away from Γ, VASP relaxed 16 defect structures with PBEsol, and then, with r²SCAN, the best at each charge that the defect held. A relaxation stops, often at its first step in the second functional, once it is predicted to gain under 4 meV more in the first or 8 meV in the second, and that gain is counted. One that runs out of steps may have up to 50 meV left. The size correction (after Kumagai and Oba) uses a static permittivity of 12.7 to 13.0 by axis.", "Only the nearest neighbours are listed, so longer bonds may be left out.", "The remaining notes are on the crystal's structure and ground state.", "The gap in r²SCAN is typically 20 to 30% too narrow, by our tests."], "caution": "Some of these results are doubtful; see the notes after them.", "structure": {"cell": {"a": 5.81, "c": 11.054}, "sites": [["Cd", "2a", 0, 0, 0], ["Cd", "2c", 0, 0.5, 0.25], ["Sn", "2b", 0, 0, 0.5], ["Si", "2d", 0, 0.5, 0.75], ["P", "8g", 0.2231, 0.2709, 0.6338]], "relaxed_in": "r²SCAN", "starting_structure": "a calculated one, made by putting other elements into a structure from the Materials Project or the Crystallography Open Database and relaxing it with the learned potential PET-OMat"}, "values": {"host_band_gap_eV": 1.95, "stable_charges": [0, -1], "further_charges_may_be_stable": true, "transition_levels": [{"charges": "0/-1", "above_valence_band_eV": 0.15, "below_conduction_band_eV": 1.8}], "formation_energy_with_fermi_level_at_valence_band_top_eV": {"+3": 3.25, "+2": 3.33, "+1": 3.61, "0": 3.12, "-1": 3.27}, "formation_energy_with_fermi_level_in_mid_gap_eV": 2.3, "growth_for_these_energies": {"favours_the_defect": "most", "chemical_potentials_from_elements_at_0_K_eV": {"C": -0.05, "P": -0.27}, "in_equilibrium_with": ["solid CdSiP₂ from the Materials Project", "solid SiC from the Materials Project", "solid CdP₂ from the Materials Project", "solid Cd₃P₂ from the Materials Project"]}, "unpaired_electrons": {"0": 1, "-1": 0}}, "ground_state": {"method": "r²SCAN", "program": "our DFT code", "energy_above_hull_meV_per_atom": 4, "magnetic_order": "none"}, "notes_on_the_results": {"notes": ["Aligned by the mean electrostatic potential, HSE06's valence-band top lies 0.27 eV below r²SCAN's, and its conduction-band bottom 0.11 eV above r²SCAN's, whose gap is 1.58 eV with the supercell's settings. These values leave out spin–orbit coupling, which hardly changes the ground state's gap. Unless it is said below, a deep level stays put while those edges move, so its depth changes by that edge's shift.", "At the level (0/−1) the hole is localised on a single C (one with 2 Cd, 1 Si and 1 Sn neighbours), though it is at the point of spreading. Its energy is taken from the orbital that it empties, in the distorted cell with that orbital filled, since r²SCAN would spread it out, and moves with the valence-band top from r²SCAN to HSE06. In our tests holes that spread this far over their neighbours came out 0.2 to 0.3 eV too deep in a cell of the usual size. So this acceptor may really be shallow. It isn't known whether the defect can turn positive, since no starting structure put a second hole into the first one's distortion.", "At a charge of −1, it has 1 Si at 1.84 Å, 1 Sn at 2.17 Å and 2 Cd at 2.28 to 2.31 Å, where P had 1 Si at 2.26 Å, 1 Sn at 2.52 Å and 2 Cd at 2.56 to 2.59 Å. At a charge of 0 the defect has the localised hole. 26% of its orbital is on one C, with 14% in all on two P and 7% on one Cd nearby. The C's bond to Si, of 1.84 Å, lengthens by 0.05 Å, its bond to Sn, of 2.17 Å, lengthens by 0.01 Å, and its 2 bonds to Cd, of 2.28 to 2.31 Å, lengthen by between 0.01 and 0.23 Å.", "At a charge of +3 it or the atoms near it can rearrange, but the best such structure that was found misses being stable by 0.13 eV where it comes nearest: it has 1 P at 1.72 Å, 1 Si at 1.86 Å and 1 Sn at 2.22 Å, where P had 1 Si at 2.26 Å, 1 Sn at 2.52 Å and 2 Cd at 2.56 to 2.59 Å (of which 2 Cd are now 3.59 to 4.02 Å away), and lies 1.2 Å off the site, and one P atom has moved 1.0 Å towards the defect's site.", "These energies put the crystal 4 meV per atom above its competing phases of other formulas, which is within the functional's error, so it is taken as level with them, which narrows the chemical potentials' range or fixes them.", "The following capture's numbers are only for information, and aren't settled, since the carrier is loosely trapped, and in GaN such a one's emission came out 0.8 eV too low. At a charge of 0 the defect can capture an electron from the conduction-band bottom, which frees 1.80 eV. The atoms then move, by 2.2 amu^½ Å in mass-weighted distance, and give 0.23 eV to phonons, so the emission peaks at 1.57 eV. Of that relaxation, 0.05 eV is the correction for the cell's size, mostly for the ions' polarisation beyond it. The motion and its forces are only those within the cell. By the forces that set off that motion, the phonons' mean energy is 37 meV, and so the Huang–Rhys factor is 6.4. That makes the band 0.22 eV wide at half its height in the cold, and 0.28 eV at 300 K. The two states' parabolas cross 2.6 eV up, which is the classical barrier to capture without light. Any error in HSE06's gap passes into these energies."]}, "run_times": {"this_property": ["Our DFT code, r²SCAN single point (8 atoms, 4×4×4 k-mesh): 9 s on 4 vCPUs (AMD EPYC).", "Our DFT code, HSE06 single point with band energies (8 atoms, 4×4×4 k-mesh, bands at 2 k-points): 47 s on 16 vCPUs (AMD EPYC).", "Our DFT code, r²SCAN single point with band energies (8 atoms, 5×5×5 k-mesh, bands at 4 k-points): 9 s on 4 vCPUs (AMD EPYC).", "Our DFT code, r²SCAN DFPT Γ-point phonons, permittivity and Born charges with their ground state (8 atoms, 75 k-points, 7×7×7 k-mesh for the density and further k-points of its own for the field's response): 45 s on 16 vCPUs (AMD EPYC).", "pydefect, finite-size charge corrections, 20 runs: 2 to 3 s each on 4 vCPUs (AMD EPYC), summing to 55 s.", "Its runs, timed or not, include those on the perfect crystal, and any on an element, but not those behind its hull of competing phases."]}}